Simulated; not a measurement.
{"formula": "Ba2IrAuGe", "space_group": "P4/nmm", "property": "Bader charges", "method": {"name": "r²SCAN, with Bader's analysis of the density", "program": "our DFT code", "known_error": "In our tests on over 100 crystals, our DFT code's and VASP's mean charges of an element differed by 0.01 e in the median, and by about 0.3 e at most, in perchlorates, where our DFT code's match a calculation with all the electrons."}, "notes": ["Sites are numbered by element in the order of the structure's list, and are given only where an element's atoms differ by 0.05 e or more.", "A Bader charge is not an oxidation state: in a salt it's usually smaller, and in an alloy it also counts how the atoms share the space.", "Our own script averages the atoms' charges, and gives any maximum of the density on a bond between two like atoms of a non-metal or metalloid to those atoms.", "Electrons between the atoms, as in an electride, count as an atom's unless the density has a maximum there.", "The values leave out spin–orbit coupling."], "structure": {"origin_choice": 2, "cell": {"a": 4.364, "c": 16.338}, "sites": [["Ba", "2c", 0.25, 0.25, 0.1679], ["Ba", "2c", 0.25, 0.25, 0.5927], ["Ir", "2a", 0.75, 0.25, 0], ["Au", "2c", 0.25, 0.25, 0.3794], ["Ge", "2c", 0.25, 0.25, 0.9242]], "relaxed_in": "r²SCAN", "starting_structure": "a calculated one from the Alexandria database"}, "values": {"mean_charges_e": {"Ba": 1.2, "Ir": -0.83, "Au": -1.42, "Ge": -0.14}, "charges_of_unlike_sites_e": {"Ba1": 1.25, "Ba2": 1.14}, "mean_basin_volumes_Å3": {"Ba": 31.4, "Ir": 22.6, "Au": 44.7, "Ge": 25.5}}, "ground_state": {"method": "r²SCAN", "program": "our DFT code", "energy_above_hull_meV_per_atom": 64, "magnetic_order": "none"}, "run_times": {"this_property": ["Our DFT code, r²SCAN single point with Bader charges (10 atoms, 363 k-points): 25 s on 4 vCPUs (AMD EPYC)."]}}